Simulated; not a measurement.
{"material": "Yb₃Si₅ on InGaP₂(001)", "family": "semiconductors under one contact", "design": {"semiconductor": "InGaP2", "face": "(001)", "contact": "Yb3Si5"}, "name": "Yb₃Si₅ on InGaP₂(001)", "semiconductor": "InGaP2", "semiconductor_face": "(001)", "contact": "Yb3Si5", "contact_structure": "AlB₂ type with ordered vacancies", "contact_space_group": "P-62m", "spin": "none, so any magnetic order is left out", "terminating_element": null, "segregated_element": null, "method": "Periodic cells of alternating semiconductor and contact, each with two interfaces and its own orientation of the contact, which takes the strain. The learned potential PET-MAD chose each cell's endings and arrangement. Our DFT code then relaxed all but the semiconductor's middle in r²SCAN (PAW, 480 eV). A barrier joins r²SCAN's Fermi level to the bulk's HSE06 band edges through the electrostatic potential in that middle, with spin–orbit coupling in the valence edge. It and the interface energy are means of the cell's two interfaces. The interface energy is against the bulk semiconductor and the strained contact, whose strain energy is r²SCAN's, at the chemical potentials given, which are in the middle of any range that is left free, and against the pure element for any added atoms. What any stress in that crystal adds to their difference is taken out. The comparison with measurements doesn't test that strain energy. The interface energy with no reservoir has each cell at the potentials that favour it least, of those that the two crystals allow with the difference between the two mixed elements held as given. A relaxation has settled once its forces are under 0.12 eV/Å and the next step promises under 0.03 eV, or once they are under 0.35 eV/Å and two steps have gained under 0.03 eV.", "check_against_measurements": {"summary": "The calculated electron barriers were compared with 84 published values, for cleanly laid metals and a few silicides on 16 semiconductors, and their difference between two semiconductors under one contact was 0.42 eV off (root mean square), or 0.38 eV without two partly finished cases. Diamond, SiC, GaN and ZnO were then set aside, as their barriers had been 0.6 to 1.2 eV off in separate checks of changing the contact, and on the other eleven it was 0.30 eV off, against 0.58 eV for predicting none, with barriers that were 0.16 eV too low on average, and nearly 0.4 eV on ZnS, ZnTe and CdTe. The difference between two contacts on one III–V crystal was worse than predicting none, and so was that between two nitrides or other such compounds on Si or Ge. On Ge, counting a later comparison, six of the seven contacts that were calculated under 0.35 eV measure 0.49 to 0.60. The ordered alloys, InAs, GaSb, AlSb, AlP, BP, BAs, BeTe, CdSe, the polar faces of CdS, compound contacts on any of these but Si and Ge, hole barriers, interface energies and the effect of changing the face are unchecked.", "properties": {"electron barrier": {"bar": "missed, with an error in a change of 0.42 eV, against a bar of 0.40 and 1.50 for predicting no change, once two partly finished cases are counted", "least_change_taken_as_resolved": "0.45 eV"}}, "failed": {"a barrier's change between two contacts on one III–V crystal": "an error in a change of 0.22 eV, against a bar of 0.40 and 0.17 for predicting no change", "a barrier's change between two nitrides or other such compounds on Si or Ge": "an error in a change of 0.36 eV, against a bar of 0.40 and 0.26 for predicting no change"}}, "notes": ["every interface is clean and at 0 K; the search lets the outer 3 to 4 Å of each crystal mix, which for a reactive metal can take up most or all of the contact, as that may be only 11 Å thick", "the search is short and can miss the lowest arrangement, and the barriers have no image lowering or band bending", "the k-mesh is shifted to leave out the zone's centre, so states at a band's very edge aren't sampled; a negative barrier means that the Fermi level lies in the band, and its size is rough", "VASP supplied the band edges' small steps from the k-mesh to the true extrema, and the spin–orbit shift", "the two mixed elements' chemical potentials differ as the energies of formation of InP and GaP do, or as nearly as the contact allows", "InGaP₂ is an ordered crystal, which stands for the alloy with equal parts"], "caution": "Some of these results are doubtful; see the notes after them.", "electron_barrier_eV": 0.18, "hole_barrier_eV": 1.55, "hse06_band_gap_eV": 1.73, "interface_energy_J_per_m2": -0.41, "interface_energy_with_no_reservoir_J_per_m2": 0.23, "values_are": "means over the cells", "cells_without_a_result": 0, "barrier_standard_error_eV": 0.1, "barrier_standard_error_is": "from the 0.14 eV by which such a contact's cells usually scatter", "chemical_potentials_against_the_elements_eV": {"In": -0.35, "Ga": -0.64, "P": -0.35, "Yb": -0.79, "Si": -0.47}, "cells": [{"contact_face": "(11-20)", "contact_strains_percent": [4.1, -2.8], "area_angstrom2": 96.1, "formula": "Ga24In24P56Si38Yb30", "electron_barrier_eV": 0.23, "hole_barrier_eV": 1.51, "interface_energy_J_per_m2": -0.42, "rough_electron_barriers_at_the_semiconductors_upper_and_lower_faces_from_the_field_in_its_middle_eV": [0.06, 0.39], "k_mesh": [4, 2, 1], "largest_force_eV_per_angstrom": 0.158, "relaxation_settled": false, "thickest_mixed_layer_angstrom": 2.2, "contact_atoms": 68, "contact_atoms_over_3.6_angstrom_from_the_semiconductors": 38, "structure_from_the_learned_potential": {"lattice_angstrom": [[0.0, 8.004, 0.0], [-12.006, 0.0, 0.0], [4.014, -0.011, 39.982]], "species": ["Si", "Si", "Si", "Si", "Si", "Si", "P", "Si", "Si", "Si", "Yb", "Yb", "Yb", "Yb", "Yb", "Yb", "P", "P", "P", "P", "P", "P", "In", "In", "In", "In", "In", "In", "P", "P", "P", "P", "P", "P", "Ga", "Ga", "Ga", "Ga", "Ga", "Ga", "P", "P", "P", "P", "P", "P", "In", "In", "In", "In", "In", "In", "P", "P", "P", "P", "P", "P", "Ga", "Ga", "Ga", "Ga", "Ga", "Ga", "P", "P", "P", "P", "P", "P", "In", "In", "In", "In", "In", "In", "P", "P", "P", "P", "P", "P", "Ga", "Ga", "Ga", "Ga", "Ga", "Ga", "P", "P", "P", "P", "P", "P", "In", "In", "In", "In", "In", "In", "P", "P", "P", "P", "P", "P", "Ga", "Ga", "Ga", "Ga", "Ga", "Ga", "P", "P", "P", "P", "P", "P", "Yb", "Yb", "Yb", "Yb", "Yb", "Yb", "Si", "Si", "Si", "Si", "P", "Si", "Si", "Si", "Si", "Si", "Yb", "Yb", "Yb", "Yb", "Yb", "Yb", "Si", "Si", "Si", "Si", "Si", "Si", "Si", "Si", "Si", "Si", "Yb", "Yb", "Yb", "Yb", "Yb", "Yb", "Si", "Si", "Si", "Si", "Si", "Si", "Si", "Si", "Si", "Si", "Yb", "Yb", "Yb", "Yb", "Yb", "Yb"], "cartesian_positions_angstrom": [[-8.058, 4.0, -15.386], [-3.883, 4.002, -15.322], [-11.965, 4.005, -15.235], [-12.002, 0.002, -15.208], [-7.959, 8.003, -15.218], [-4.031, 0.002, -15.202], [-6.019, 4.008, -14.372], [-9.994, 4.012, -14.095], [-10.006, 8.016, -14.028], [-1.989, 8.012, -14.0], [-0.017, 2.083, -12.797], [-0.016, 5.932, -12.797], [-4.087, 5.934, -12.807], [-4.086, 2.079, -12.808], [-7.879, 5.984, -12.796], [-7.879, 2.027, -12.794], [-9.985, 0.004, -11.655], [-2.016, 4.008, -11.667], [-2.013, 0.007, -11.644], [-9.944, 4.007, -11.62], [-5.976, 8.009, -11.599], [-6.002, 4.009, -11.337], [-2.042, 5.911, -9.918], [-2.043, 2.112, -9.915], [-9.972, 5.996, -9.886], [-9.972, 2.025, -9.886], [-5.994, 1.961, -9.819], [-5.994, 6.058, -9.818], [-0.014, 6.014, -8.398], [-0.014, 2.001, -8.398], [-8.008, 6.032, -8.308], [-8.008, 1.982, -8.309], [-3.983, 1.984, -8.313], [-3.982, 6.031, -8.313], [-8.026, 8.01, -6.982], [-8.009, 4.008, -7.02], [-3.967, 8.01, -6.992], [-3.992, 4.008, -7.023], [-0.002, 0.006, -7.051], [-12.003, 4.008, -7.05], [-10.031, 8.004, -5.719], [-10.012, 4.002, -5.734], [-5.996, 8.004, -5.721], [-6.0, 4.002, -5.73], [-1.972, 8.004, -5.716], [-1.987, 4.002, -5.735], [-10.005, 6.003, -4.164], [-10.005, 2.001, -4.164], [-6.003, 6.003, -4.164], [-6.003, 2.001, -4.164], [-2.001, 6.003, -4.164], [-2.001, 2.001, -4.164], [-8.004, 6.003, -2.616], [-8.004, 2.001, -2.616], [-4.002, 6.003, -2.616], [-4.002, 2.001, -2.616], [0.0, 6.003, -2.616], [-12.006, 2.001, -2.616], [-8.004, 8.004, -1.308], [-8.004, 4.002, -1.308], [-4.002, 8.004, -1.308], [-4.002, 4.002, -1.308], [0.0, 0.0, -1.308], [-12.006, 4.002, -1.308], [-10.005, 8.004, 0.0], [-10.005, 4.002, 0.0], [-6.003, 8.004, 0.0], [-6.003, 4.002, 0.0], [-2.001, 8.004, 0.0], [-2.001, 4.002, 0.0], [-10.005, 6.003, 1.549], [-10.005, 2.001, 1.549], [-6.003, 6.003, 1.549], [-6.003, 2.001, 1.549], [-2.001, 6.003, 1.549], [-2.001, 2.001, 1.549], [-8.004, 6.003, 3.098], [-8.004, 2.001, 3.098], [-4.002, 6.003, 3.098], [-4.002, 2.001, 3.098], [0.0, 6.003, 3.098], [-12.006, 2.001, 3.098], [-8.004, 8.004, 4.406], [-8.004, 4.002, 4.406], [-4.002, 8.004, 4.406], [-4.002, 4.002, 4.406], [0.0, 0.0, 4.406], [-12.006, 4.002, 4.406], [-10.012, 8.0, 5.722], [-10.02, 3.998, 5.713], [-5.998, 7.999, 5.741], [-5.999, 3.996, 5.714], [-1.994, 7.998, 5.742], [-1.99, 3.996, 5.717], [-10.032, 2.002, 7.24], [-10.032, 5.996, 7.24], [-6.001, 5.982, 7.258], [-1.981, 2.011, 7.259], [-1.981, 5.983, 7.259], [-6.002, 2.013, 7.259], [-8.036, 2.025, 8.792], [-8.035, 5.953, 8.791], [-3.976, 5.955, 8.824], [-3.977, 2.021, 8.825], [0.001, 5.982, 8.872], [0.001, 1.995, 8.872], [-7.91, 7.991, 9.967], [-4.11, 7.99, 10.013], [-8.132, 3.99, 10.124], [-11.81, 3.989, 10.148], [-4.0, 3.989, 10.154], [-12.034, 7.99, 10.148], [-6.04, 7.991, 11.354], [-10.014, 7.997, 11.595], [-6.001, 3.992, 11.605], [-2.022, 7.997, 11.61], [-9.943, 3.992, 11.687], [-2.001, 3.995, 11.669], [-4.094, 1.887, 12.784], [-4.093, 6.09, 12.784], [-7.912, 1.919, 12.77], [-7.912, 6.06, 12.768], [-11.938, 2.022, 12.767], [-11.939, 5.956, 12.766], [-5.99, 3.99, 14.029], [-9.893, 7.989, 13.984], [-1.999, 7.992, 14.03], [-2.008, 3.991, 14.043], [-5.927, 7.993, 14.36], [-8.025, 3.991, 15.146], [-11.908, 3.99, 15.128], [-11.967, 7.996, 15.148], [-4.016, 3.995, 15.214], [-3.957, 7.996, 15.35], [-6.0, 6.023, 16.431], [-6.0, 1.96, 16.431], [-9.955, 5.997, 16.329], [-9.953, 1.985, 16.33], [-1.956, 5.97, 16.425], [-1.957, 2.015, 16.426], [-8.003, 7.992, 17.594], [-7.963, 3.991, 17.588], [-0.029, 7.995, 17.554], [-0.041, 3.992, 17.552], [-3.848, 7.991, 17.705], [-3.909, 3.989, 17.602], [-5.967, 7.998, 18.801], [-5.946, 3.996, 18.778], [-10.008, 7.995, 18.79], [-10.018, 3.994, 18.747], [-12.047, 5.999, 19.902], [-12.046, 1.988, 19.902], [-3.929, 5.999, 19.938], [-3.93, 1.987, 19.938], [-7.999, 5.994, 20.016], [-7.999, 1.994, 20.015], [-1.969, 7.995, 21.128], [-1.991, 3.991, 21.064], [-6.036, 7.994, 21.172], [-6.05, 3.993, 21.158], [-9.938, 7.992, 21.189], [-9.974, 3.99, 21.161], [-11.956, 8.0, 22.373], [-12.022, 3.997, 22.32], [-3.994, 7.997, 22.352], [-3.986, 3.996, 22.269], [-6.056, 6.013, 23.497], [-6.056, 1.977, 23.496], [-9.902, 5.974, 23.543], [-9.902, 2.016, 23.543], [-1.971, 6.017, 23.518], [-1.972, 1.971, 23.518]]}, "structure_relaxed_in_r2scan": {"lattice_angstrom": [[0.0, 8.004, 0.0], [-12.006, 0.0, 0.0], [4.045, -0.012, 39.116]], "species": ["Si", "Si", "Si", "Si", "Si", "Si", "P", "Si", "Si", "Si", "Yb", "Yb", "Yb", "Yb", "Yb", "Yb", "P", "P", "P", "P", "P", "P", "In", "In", "In", "In", "In", "In", "P", "P", "P", "P", "P", "P", "Ga", "Ga", "Ga", "Ga", "Ga", "Ga", "P", "P", "P", "P", "P", "P", "In", "In", "In", "In", "In", "In", "P", "P", "P", "P", "P", "P", "Ga", "Ga", "Ga", "Ga", "Ga", "Ga", "P", "P", "P", "P", "P", "P", "In", "In", "In", "In", "In", "In", "P", "P", "P", "P", "P", "P", "Ga", "Ga", "Ga", "Ga", "Ga", "Ga", "P", "P", "P", "P", "P", "P", "In", "In", "In", "In", "In", "In", "P", "P", "P", "P", "P", "P", "Ga", "Ga", "Ga", "Ga", "Ga", "Ga", "P", "P", "P", "P", "P", "P", "Yb", "Yb", "Yb", "Yb", "Yb", "Yb", "Si", "Si", "Si", "Si", "P", "Si", "Si", "Si", "Si", "Si", "Yb", "Yb", "Yb", "Yb", "Yb", "Yb", "Si", "Si", "Si", "Si", "Si", "Si", "Si", "Si", "Si", "Si", "Yb", "Yb", "Yb", "Yb", "Yb", "Yb", "Si", "Si", "Si", "Si", "Si", "Si", "Si", "Si", "Si", "Si", "Yb", "Yb", "Yb", "Yb", "Yb", "Yb"], "cartesian_positions_angstrom": [[-8.021, 4.006, -15.115], [-3.836, 4.007, -15.051], [-11.966, 4.006, -15.221], [-12.0, 0.004, -15.207], [-7.858, 8.008, -14.952], [-4.158, 0.004, -14.942], [-5.959, 4.007, -14.157], [-10.053, 4.007, -13.95], [-10.016, 8.009, -13.939], [-2.001, 8.009, -13.891], [-0.02, 2.059, -12.83], [-0.02, 5.954, -12.83], [-4.091, 5.939, -12.746], [-4.091, 2.073, -12.746], [-7.915, 5.969, -12.755], [-7.915, 2.043, -12.755], [-10.009, 0.003, -11.653], [-2.009, 4.005, -11.737], [-2.009, 0.003, -11.616], [-9.971, 4.005, -11.642], [-6.008, 8.007, -11.605], [-6.029, 4.004, -11.353], [-2.013, 5.885, -9.97], [-2.013, 2.124, -9.97], [-9.991, 6.008, -9.933], [-9.991, 2.001, -9.933], [-6.002, 1.937, -9.837], [-6.002, 6.072, -9.838], [-0.009, 6.002, -8.389], [-0.009, 2.004, -8.389], [-8.028, 6.027, -8.318], [-8.028, 1.98, -8.318], [-3.966, 1.988, -8.335], [-3.966, 6.018, -8.335], [-8.034, 8.005, -6.996], [-8.014, 4.003, -7.036], [-3.963, 8.005, -7.024], [-4.0, 4.003, -7.044], [-0.006, 0.001, -7.061], [-12.002, 4.003, -7.051], [-10.034, 8.004, -5.706], [-10.011, 4.002, -5.718], [-5.995, 8.004, -5.722], [-6.005, 4.002, -5.724], [-1.978, 8.004, -5.707], [-1.995, 4.002, -5.723], [-10.005, 6.003, -4.164], [-10.005, 2.001, -4.164], [-6.003, 6.003, -4.164], [-6.003, 2.001, -4.164], [-2.001, 6.003, -4.164], [-2.001, 2.001, -4.164], [-8.004, 6.003, -2.616], [-8.004, 2.001, -2.616], [-4.002, 6.003, -2.616], [-4.002, 2.001, -2.616], [0.0, 6.003, -2.616], [-12.006, 2.001, -2.616], [-8.004, 8.004, -1.308], [-8.004, 4.002, -1.308], [-4.002, 8.004, -1.308], [-4.002, 4.002, -1.308], [0.0, 0.0, -1.308], [-12.006, 4.002, -1.308], [-10.005, 8.004, 0.0], [-10.005, 4.002, 0.0], [-6.003, 8.004, 0.0], [-6.003, 4.002, 0.0], [-2.001, 8.004, 0.0], [-2.001, 4.002, 0.0], [-10.005, 6.003, 1.549], [-10.005, 2.001, 1.549], [-6.003, 6.003, 1.549], [-6.003, 2.001, 1.549], [-2.001, 6.003, 1.549], [-2.001, 2.001, 1.549], [-8.004, 6.003, 3.098], [-8.004, 2.001, 3.098], [-4.002, 6.003, 3.098], [-4.002, 2.001, 3.098], [0.0, 6.003, 3.098], [-12.006, 2.001, 3.098], [-8.004, 8.004, 4.406], [-8.004, 4.002, 4.406], [-4.002, 8.004, 4.406], [-4.002, 4.002, 4.406], [0.0, 0.0, 4.406], [-12.006, 4.002, 4.406], [-10.006, 8.002, 5.738], [-10.005, 4.0, 5.75], [-5.998, 8.002, 5.754], [-5.999, 4.0, 5.74], [-2.002, 8.002, 5.753], [-2.004, 4.0, 5.746], [-10.0, 1.989, 7.314], [-10.0, 6.01, 7.314], [-5.994, 5.99, 7.319], [-2.002, 2.003, 7.322], [-2.002, 5.996, 7.322], [-5.994, 2.009, 7.319], [-7.996, 1.998, 8.891], [-7.996, 5.998, 8.891], [-3.996, 5.994, 8.923], [-3.996, 2.002, 8.923], [0.001, 5.993, 8.899], [0.001, 2.003, 8.899], [-7.856, 8.0, 10.208], [-4.143, 8.0, 10.237], [-8.149, 3.998, 10.213], [-11.814, 3.998, 10.23], [-3.996, 3.997, 10.26], [-11.972, 8.0, 10.21], [-6.0, 7.999, 11.759], [-9.966, 7.997, 11.618], [-6.052, 3.997, 11.662], [-2.005, 7.999, 11.658], [-9.97, 3.996, 11.758], [-1.933, 3.997, 11.662], [-3.99, 1.996, 12.793], [-3.991, 5.997, 12.793], [-7.961, 1.96, 12.787], [-7.96, 6.033, 12.788], [-11.922, 1.989, 12.796], [-11.922, 6.004, 12.797], [-6.057, 3.996, 13.977], [-9.877, 7.999, 13.951], [-2.002, 7.997, 13.961], [-1.913, 3.995, 13.958], [-7.705, 7.997, 15.028], [-8.236, 3.995, 14.91], [-11.778, 3.996, 14.983], [-11.947, 7.998, 15.052], [-3.98, 3.996, 15.059], [-4.128, 7.997, 14.973], [-5.947, 5.99, 16.18], [-5.947, 2.001, 16.18], [-9.972, 6.045, 16.182], [-9.972, 1.945, 16.182], [-1.958, 5.997, 16.112], [-1.958, 1.994, 16.112], [-7.94, 7.997, 17.288], [-7.957, 3.995, 17.246], [-0.153, 7.997, 17.386], [-0.134, 3.995, 17.345], [-3.777, 7.997, 17.335], [-3.751, 3.995, 17.389], [-5.89, 7.997, 18.42], [-5.899, 3.995, 18.426], [-10.017, 7.997, 18.432], [-10.013, 3.995, 18.393], [-11.891, 5.998, 19.572], [-11.891, 1.992, 19.572], [-4.012, 6.014, 19.564], [-4.012, 1.975, 19.564], [-7.96, 6.0, 19.494], [-7.96, 1.989, 19.494], [-1.935, 7.997, 20.508], [-1.959, 3.995, 20.402], [-6.099, 7.997, 20.767], [-6.154, 3.995, 20.773], [-9.807, 7.997, 20.782], [-9.798, 3.995, 20.76], [-11.962, 7.996, 21.822], [-11.972, 3.994, 21.732], [-3.938, 7.996, 21.803], [-3.954, 3.994, 21.688], [-5.887, 6.006, 22.964], [-5.887, 1.983, 22.964], [-9.999, 6.002, 22.977], [-9.999, 1.987, 22.977], [-1.944, 5.956, 22.878], [-1.944, 2.034, 22.878]]}}, {"contact_face": "(11-20)", "contact_strains_percent": [4.1, -2.8], "area_angstrom2": 96.1, "formula": "Ga24In24P54Si40Yb30", "electron_barrier_eV": 0.14, "hole_barrier_eV": 1.6, "interface_energy_J_per_m2": -0.4, "k_mesh": [4, 2, 1], "largest_force_eV_per_angstrom": 0.062, "relaxation_settled": true, "thickest_mixed_layer_angstrom": 0.0, "contact_atoms": 70, "contact_atoms_over_3.6_angstrom_from_the_semiconductors": 50, "structure_from_the_learned_potential": {"lattice_angstrom": [[8.004, 0.0, 0.0], [0.0, 12.006, 0.0], [3.984, 0.002, 39.665]], "species": ["Si", "Si", "Si", "Si", "Si", "Si", "Si", "Si", "Si", "Si", "Yb", "Yb", "Yb", "Yb", "Yb", "Yb", "P", "P", "P", "P", "P", "P", "In", "In", "In", "In", "In", "In", "P", "P", "P", "P", "P", "P", "Ga", "Ga", "Ga", "Ga", "Ga", "Ga", "P", "P", "P", "P", "P", "P", "In", "In", "In", "In", "In", "In", "P", "P", "P", "P", "P", "P", "Ga", "Ga", "Ga", "Ga", "Ga", "Ga", "P", "P", "P", "P", "P", "P", "In", "In", "In", "In", "In", "In", "P", "P", "P", "P", "P", "P", "Ga", "Ga", "Ga", "Ga", "Ga", "Ga", "P", "P", "P", "P", "P", "P", "In", "In", "In", "In", "In", "In", "P", "P", "P", "P", "P", "P", "Ga", "Ga", "Ga", "Ga", "Ga", "Ga", "P", "P", "P", "P", "P", "P", "Yb", "Yb", "Yb", "Yb", "Yb", "Yb", "Si", "Si", "Si", "Si", "Si", "Si", "Si", "Si", "Si", "Si", "Yb", "Yb", "Yb", "Yb", "Yb", "Yb", "Si", "Si", "Si", "Si", "Si", "Si", "Si", "Si", "Si", "Si", "Yb", "Yb", "Yb", "Yb", "Yb", "Yb", "Si", "Si", "Si", "Si", "Si", "Si", "Si", "Si", "Si", "Si", "Yb", "Yb", "Yb", "Yb", "Yb", "Yb"], "cartesian_positions_angstrom": [[6.012, 9.998, -15.205], [2.01, 9.997, -15.205], [2.012, 2.031, -15.104], [6.014, 2.029, -15.105], [6.016, 5.959, -15.107], [2.014, 5.961, -15.109], [2.002, 8.014, -14.004], [6.004, 8.013, -14.004], [6.006, 11.984, -14.0], [2.005, 11.984, -14.001], [4.011, 2.051, -12.754], [0.009, 2.051, -12.754], [4.011, 5.947, -12.757], [0.009, 5.947, -12.757], [0.008, 9.999, -12.729], [4.01, 9.999, -12.729], [2.01, 4.004, -11.634], [6.012, 4.004, -11.634], [6.021, 0.026, -11.578], [2.018, 7.981, -11.575], [6.02, 7.981, -11.575], [2.019, 0.026, -11.578], [2.001, 10.008, -9.86], [6.003, 10.008, -9.86], [6.007, 5.896, -9.864], [6.003, 2.117, -9.862], [2.001, 2.117, -9.862], [2.005, 5.896, -9.864], [0.0, 10.01, -8.336], [4.002, 10.01, -8.336], [-0.0, 2.004, -8.34], [4.002, 2.004, -8.34], [4.005, 6.008, -8.34], [0.003, 6.008, -8.34], [0.003, 0.011, -7.013], [0.003, 4.007, -7.01], [0.003, 8.003, -7.014], [4.005, 12.017, -7.013], [4.005, 4.007, -7.01], [4.005, 8.003, -7.014], [6.006, 0.0, -5.731], [6.006, 4.002, -5.729], [6.006, 8.004, -5.731], [2.004, 12.006, -5.731], [2.005, 4.002, -5.729], [2.004, 8.004, -5.732], [6.003, 10.005, -4.164], [6.003, 2.001, -4.164], [6.003, 6.003, -4.164], [2.001, 10.005, -4.164], [2.001, 2.001, -4.164], [2.001, 6.003, -4.164], [8.004, 10.005, -2.616], [0.0, 2.001, -2.616], [0.0, 6.003, -2.616], [4.002, 10.005, -2.616], [4.002, 2.001, -2.616], [4.002, 6.003, -2.616], [0.0, 0.0, -1.308], [0.0, 4.002, -1.308], [0.0, 8.004, -1.308], [4.002, 12.006, -1.308], [4.002, 4.002, -1.308], [4.002, 8.004, -1.308], [6.003, 0.0, 0.0], [6.003, 4.002, 0.0], [6.003, 8.004, 0.0], [2.001, 12.006, 0.0], [2.001, 4.002, 0.0], [2.001, 8.004, 0.0], [6.003, 10.005, 1.549], [6.003, 2.001, 1.549], [6.003, 6.003, 1.549], [2.001, 10.005, 1.549], [2.001, 2.001, 1.549], [2.001, 6.003, 1.549], [8.004, 10.005, 3.098], [0.0, 2.001, 3.098], [0.0, 6.003, 3.098], [4.002, 10.005, 3.098], [4.002, 2.001, 3.098], [4.002, 6.003, 3.098], [0.0, 0.0, 4.406], [0.0, 4.002, 4.406], [0.0, 8.004, 4.406], [4.002, 12.006, 4.406], [4.002, 4.002, 4.406], [4.002, 8.004, 4.406], [6.003, -0.008, 5.728], [6.004, 4.002, 5.728], [6.004, 7.996, 5.724], [2.002, 12.002, 5.724], [2.002, 3.991, 5.729], [2.002, 8.001, 5.728], [6.0, 9.993, 7.247], [1.998, 10.008, 7.248], [6.0, 2.002, 7.247], [1.998, 5.994, 7.248], [6.0, 6.002, 7.258], [1.999, 1.992, 7.258], [8.0, 9.992, 8.819], [3.999, 9.99, 8.82], [4.001, 1.986, 8.838], [3.998, 5.991, 8.838], [8.002, 5.99, 8.838], [8.0, 1.984, 8.838], [0.123, 8.001, 10.092], [4.125, 11.984, 10.092], [3.868, 7.999, 10.093], [7.87, 11.983, 10.093], [4.0, 3.989, 10.102], [8.0, 3.988, 10.102], [6.003, 7.979, 11.532], [2.0, 0.002, 11.533], [1.998, 8.017, 11.596], [6.0, 11.967, 11.596], [6.002, 4.021, 11.58], [2.0, 3.963, 11.58], [4.001, 9.989, 12.681], [8.001, 9.996, 12.685], [7.944, 1.945, 12.693], [0.06, 6.031, 12.693], [4.063, 1.948, 12.693], [3.938, 6.034, 12.697], [6.002, 8.01, 13.876], [2.0, 11.974, 13.878], [1.997, 3.985, 13.939], [5.999, 3.995, 13.94], [5.998, 10.057, 15.04], [2.0, 9.926, 15.039], [6.001, 1.91, 15.052], [1.996, 6.071, 15.052], [5.999, 6.015, 15.069], [1.998, 1.961, 15.066], [3.977, 7.985, 16.22], [8.021, 7.987, 16.221], [4.02, 11.996, 16.222], [7.978, 11.995, 16.219], [3.996, 3.991, 16.272], [8.001, 3.99, 16.272], [5.999, 9.965, 17.415], [1.995, 10.02, 17.415], [6.003, 5.909, 17.428], [2.0, 5.884, 17.44], [5.998, 2.102, 17.438], [1.997, 2.069, 17.422], [5.994, 7.952, 18.594], [1.993, 7.958, 18.582], [5.996, 12.033, 18.582], [1.992, 12.034, 18.594], [4.001, 2.049, 19.75], [7.992, 2.05, 19.75], [3.99, 5.934, 19.754], [8.004, 5.934, 19.754], [3.996, 9.997, 19.826], [7.997, 9.996, 19.827], [5.997, 3.998, 20.944], [1.995, 3.988, 20.944], [6.001, 11.956, 20.968], [1.999, 11.951, 20.969], [5.998, 8.043, 20.968], [1.996, 8.04, 20.967], [5.991, 1.996, 22.156], [1.989, 1.992, 22.155], [5.993, 5.997, 22.155], [1.991, 5.993, 22.156], [3.992, 8.036, 23.289], [7.996, 8.036, 23.289], [3.995, 11.96, 23.291], [7.994, 11.96, 23.291], [3.993, 3.995, 23.4], [7.995, 3.995, 23.4]]}, "structure_relaxed_in_r2scan": {"lattice_angstrom": [[8.004, 0.0, 0.0], [0.0, 12.006, 0.0], [3.995, -0.005, 38.945]], "species": ["Si", "Si", "Si", "Si", "Si", "Si", "Si", "Si", "Si", "Si", "Yb", "Yb", "Yb", "Yb", "Yb", "Yb", "P", "P", "P", "P", "P", "P", "In", "In", "In", "In", "In", "In", "P", "P", "P", "P", "P", "P", "Ga", "Ga", "Ga", "Ga", "Ga", "Ga", "P", "P", "P", "P", "P", "P", "In", "In", "In", "In", "In", "In", "P", "P", "P", "P", "P", "P", "Ga", "Ga", "Ga", "Ga", "Ga", "Ga", "P", "P", "P", "P", "P", "P", "In", "In", "In", "In", "In", "In", "P", "P", "P", "P", "P", "P", "Ga", "Ga", "Ga", "Ga", "Ga", "Ga", "P", "P", "P", "P", "P", "P", "In", "In", "In", "In", "In", "In", "P", "P", "P", "P", "P", "P", "Ga", "Ga", "Ga", "Ga", "Ga", "Ga", "P", "P", "P", "P", "P", "P", "Yb", "Yb", "Yb", "Yb", "Yb", "Yb", "Si", "Si", "Si", "Si", "Si", "Si", "Si", "Si", "Si", "Si", "Yb", "Yb", "Yb", "Yb", "Yb", "Yb", "Si", "Si", "Si", "Si", "Si", "Si", "Si", "Si", "Si", "Si", "Yb", "Yb", "Yb", "Yb", "Yb", "Yb", "Si", "Si", "Si", "Si", "Si", "Si", "Si", "Si", "Si", "Si", "Yb", "Yb", "Yb", "Yb", "Yb", "Yb"], "cartesian_positions_angstrom": [[6.008, 10.004, -15.241], [2.006, 10.002, -15.241], [2.005, 2.146, -14.823], [6.007, 2.148, -14.818], [6.007, 5.854, -14.823], [2.005, 5.852, -14.819], [2.005, 8.034, -13.893], [6.007, 8.033, -13.892], [6.007, 11.971, -13.892], [2.005, 11.972, -13.891], [4.006, 1.975, -12.659], [0.005, 1.975, -12.659], [4.007, 6.026, -12.659], [0.004, 6.026, -12.659], [0.004, 10.002, -12.795], [4.006, 10.002, -12.795], [2.005, 4.001, -11.715], [6.006, 4.002, -11.715], [6.008, 0.029, -11.569], [2.006, 7.974, -11.569], [6.008, 7.975, -11.568], [2.006, 0.028, -11.567], [2.003, 10.004, -9.933], [6.005, 10.005, -9.933], [6.006, 5.846, -9.91], [6.006, 2.158, -9.91], [2.004, 2.157, -9.91], [2.004, 5.845, -9.91], [0.002, 10.005, -8.365], [4.004, 10.005, -8.365], [0.002, 2.005, -8.351], [4.004, 2.005, -8.351], [4.004, 5.998, -8.351], [0.002, 5.998, -8.351], [0.002, 0.001, -7.043], [0.002, 4.002, -7.026], [0.002, 8.003, -7.043], [4.004, 12.007, -7.043], [4.004, 4.002, -7.026], [4.004, 8.003, -7.043], [6.004, -0.0, -5.725], [6.005, 4.002, -5.714], [6.004, 8.004, -5.725], [2.002, 12.006, -5.725], [2.003, 4.002, -5.714], [2.002, 8.004, -5.725], [6.003, 10.005, -4.164], [6.003, 2.001, -4.164], [6.003, 6.003, -4.164], [2.001, 10.005, -4.164], [2.001, 2.001, -4.164], [2.001, 6.003, -4.164], [8.004, 10.005, -2.616], [0.0, 2.001, -2.616], [0.0, 6.003, -2.616], [4.002, 10.005, -2.616], [4.002, 2.001, -2.616], [4.002, 6.003, -2.616], [0.0, 0.0, -1.308], [0.0, 4.002, -1.308], [0.0, 8.004, -1.308], [4.002, 12.006, -1.308], [4.002, 4.002, -1.308], [4.002, 8.004, -1.308], [6.003, 0.0, 0.0], [6.003, 4.002, 0.0], [6.003, 8.004, 0.0], [2.001, 12.006, 0.0], [2.001, 4.002, 0.0], [2.001, 8.004, 0.0], [6.003, 10.005, 1.549], [6.003, 2.001, 1.549], [6.003, 6.003, 1.549], [2.001, 10.005, 1.549], [2.001, 2.001, 1.549], [2.001, 6.003, 1.549], [8.004, 10.005, 3.098], [0.0, 2.001, 3.098], [0.0, 6.003, 3.098], [4.002, 10.005, 3.098], [4.002, 2.001, 3.098], [4.002, 6.003, 3.098], [0.0, 0.0, 4.406], [0.0, 4.002, 4.406], [0.0, 8.004, 4.406], [4.002, 12.006, 4.406], [4.002, 4.002, 4.406], [4.002, 8.004, 4.406], [6.003, -0.004, 5.743], [6.003, 4.004, 5.734], [6.003, 7.996, 5.732], [2.001, 12.009, 5.732], [2.001, 3.996, 5.734], [2.001, 8.003, 5.743], [6.002, 9.99, 7.305], [2.0, 10.014, 7.305], [6.002, 2.007, 7.306], [2.0, 5.991, 7.306], [6.002, 6.0, 7.308], [2.0, 1.999, 7.308], [8.003, 10.0, 8.872], [4.001, 10.0, 8.872], [4.0, 2.003, 8.887], [4.002, 5.992, 8.887], [8.002, 5.992, 8.887], [8.003, 2.003, 8.887], [0.129, 8.001, 10.192], [4.131, 11.998, 10.192], [3.87, 8.001, 10.192], [7.872, 11.998, 10.192], [4.0, 3.997, 10.221], [8.002, 3.997, 10.221], [6.001, 7.964, 11.648], [1.999, 0.026, 11.648], [1.999, 8.0, 11.681], [6.001, 11.998, 11.68], [6.001, 4.011, 11.681], [1.999, 3.98, 11.681], [4.001, 9.998, 12.707], [8.002, 9.998, 12.706], [7.978, 1.962, 12.793], [0.023, 6.028, 12.793], [4.024, 1.962, 12.793], [3.975, 6.028, 12.793], [6.001, 8.081, 13.91], [1.999, 11.914, 13.911], [1.999, 4.025, 13.95], [6.001, 3.964, 13.95], [6.001, 10.246, 14.909], [1.999, 9.748, 14.909], [6.001, 1.839, 15.004], [1.998, 6.149, 15.004], [6.0, 6.024, 15.073], [1.999, 1.964, 15.073], [4.026, 7.973, 16.177], [7.974, 7.973, 16.177], [3.972, 12.021, 16.177], [8.028, 12.021, 16.177], [3.999, 3.994, 16.106], [8.001, 3.994, 16.106], [6.0, 9.987, 17.237], [1.998, 10.006, 17.237], [6.0, 5.799, 17.393], [1.998, 5.815, 17.355], [6.0, 2.172, 17.355], [1.998, 2.189, 17.394], [6.0, 7.947, 18.429], [1.998, 7.954, 18.396], [6.0, 12.039, 18.396], [1.998, 12.046, 18.429], [4.005, 1.926, 19.584], [7.994, 1.926, 19.585], [3.992, 6.061, 19.584], [8.008, 6.061, 19.584], [3.999, 9.997, 19.506], [8.001, 9.997, 19.506], [6.0, 4.002, 20.441], [1.998, 3.985, 20.441], [6.0, 11.836, 20.753], [1.998, 11.831, 20.776], [6.0, 8.162, 20.776], [1.998, 8.157, 20.752], [6.0, 2.009, 21.764], [1.998, 2.007, 21.769], [6.0, 5.98, 21.769], [1.998, 5.979, 21.763], [3.996, 7.893, 22.93], [8.004, 7.893, 22.93], [4.002, 12.102, 22.931], [7.998, 12.102, 22.931], [3.999, 3.994, 22.826], [8.001, 3.994, 22.826]]}}], "notes_on_the_results": {"notes": ["in cells 1 and 2 the two interfaces together are rich in the semiconductor's anions, as the search could choose among a face's endings and add atoms; a real contact with fewer to draw on could have another barrier", "the relaxation of cell 1 stopped before it had settled, so those values aren't a fully relaxed interface's", "at electron barriers under 0.15 eV the Fermi level is inside r²SCAN's own conduction band, whose electrons may hold the barrier up", "in 1 of its 2 cells the two crystals have mixed, so the interface isn't abrupt: the barrier there is that of the mixed layer found, and not of the contact's own crystal and face, and the interface energy includes the heat of that reaction, as far as this thin cell and short search let it go", "the search could add or remove atoms at the chemical potentials given, as if from a reservoir, and the interface energy includes what that gained; had the two crystals been their only source, with pure elements left over or the alloy's proportions shifted, the same cells would give 0.23 J/m², or less if those elements reacted in turn", "the learned potential has this contact's own cell up to 6% from r²SCAN's, so its choice of cells is less sure", "along (001) this ordered alloy is a stack of pure planes, and the search tried only three of each face's four endings, so which parent compound's layer meets the contact, and a surplus of up to a plane, may come from that limit or from only a slight preference"]}, "run_times": ["structure search with the learned potential PET-MAD, 3 runs (106 to 172 atoms): 652 to 715 s each on 16 vCPUs (AMD EPYC).", "r²SCAN relaxation in our DFT code, 2 runs (172 atoms): 3,097 to 5,055 s each on 16 vCPUs (AMD EPYC).", "r²SCAN single point in our DFT code, 2 runs (172 atoms): 1,510 to 2,251 s each on 16 vCPUs (AMD EPYC, Intel Xeon).", "r²SCAN relaxation of the bulk contact, strained and unstrained, in our DFT code, 2 runs (8 atoms): 118 to 160 s each on 4 vCPUs (AMD EPYC)."]}